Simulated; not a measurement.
{"formula": "TiCoSb", "space_group": "F-43m", "property": "doping limits", "method": {"name": "r²SCAN supercells of the charged native defects, at one k-point, corrected for their size, and set against HSE06's band edges", "program": "VASP 6.6.1, with our DFT code for the band edges and the permittivity, and pydefect 0.10.1 for the correction", "known_error": "Where two crystals' limits differed by 0.75 eV or more, the one with the lower value had reached the higher measured carrier density in 26 of 26 p-type pairs, mostly against three oxides, and 36 of 47 n-type ones, and in wide gaps the limits can be too hopeful by 0.7 eV or more."}, "notes": ["A limit is the Fermi level at which the first of these native defects costs nothing, and says nothing of whether a dopant dissolves or is shallow.", "The remaining notes are on the crystal's structure and ground state.", "The gap in r²SCAN is typically 20 to 30% too narrow, by our tests."], "values": {"host_band_gap_eV": 1.41, "p_type_limit_above_valence_band_eV": -0.03, "n_type_limit_below_conduction_band_eV": -0.31, "growth_for_these_limits": "the best for each doping"}, "structure": {"cell": {"a": 5.853}, "sites": [["Ti", "4a", 0, 0, 0], ["Co", "4c", 0.25, 0.25, 0.25], ["Sb", "4b", 0.5, 0.5, 0.5]], "relaxed_in": "r²SCAN", "starting_structure": "a calculated one from the Materials Project"}, "ground_state": {"method": "r²SCAN", "program": "our DFT code", "energy_above_hull_meV_per_atom": 0, "magnetic_order": "none"}, "notes_on_the_results": {"notes": ["The limits are from vacancies of Ti, Co and Sb; interstitial Ti, Co and Sb; the antisites Ti on Co, Ti on Sb, Co on Ti, Co on Sb, Sb on Ti and Sb on Co. Net charges are in brackets, with any spin. The elements' usual charges are no guide here, so each is taken with its electrons paired at growing charges of both signs, up to one that is too great for it, and beyond 4 only as far as its ions' full charges lead. Unpaired electrons are tried where one of those states has a level for them. A listed state needn't be the defect's stable one anywhere in the gap, and at a high charge may include carriers that the host traps beside it. High spins are tried on an added Co atom, but seldom on those around a defect. A defect that rebuilds its bonds in a way that wasn't calculated may cost less, which would make a limit too hopeful. The supercell has 48 atoms, and its images lie 10.1 Å apart. There, at one mean-value k-point, away from Γ, VASP relaxed 236 defect structures with PBEsol, and then, with r²SCAN, each defect's best at each charge that it held. A relaxation stops, often at its first step in the second functional, once it is predicted to gain under 4 meV more in the first or 8 meV in the second, and that gain is counted. One that runs out of steps may have up to 50 meV left. The size correction (after Kumagai and Oba) uses a static permittivity of 29.", "Aligned by the mean electrostatic potential, HSE06's valence-band top lies 0.24 eV below r²SCAN's, and its conduction-band bottom 0.02 eV below r²SCAN's, whose gap is 1.19 eV with the supercell's settings. These values leave out spin–orbit coupling, which narrows the ground state's gap by 0.02 eV. HSE06 may make the gap of a non-magnetic compound of Co far too wide, as it does that of pyrite, FeS₂, by over 1 eV, and the limits then too deep. The chemical potentials are bounded by the crystal's competing phases, calculated in our DFT code with r²SCAN at 0 K. Any lower form of its own formula is ignored.", "p-type limit: −0.03 eV, counted from the valence-band top into the gap, and so inside the band. Only with the Fermi level there would interstitial Ti (4+) and interstitial Co (3+) cost nothing. By HSE06's edges that is too near the edge to tell whether p-type doping is hindered. This is in the growth that favours p-type doping most, with chemical potentials, counted from the elements at 0 K, of −1.35 eV for Ti, −0.63 eV for Co and 0.00 eV for Sb, in equilibrium with elemental Sb.", "In that growth, with the Fermi level at the valence-band top, the formation energies, in the order in which the donors would pin it, are 0.13 eV for interstitial Ti (4+), 0.09 eV for interstitial Co (3+), 0.39 eV for the Co vacancy (4+, spin 3/2), 0.44 eV for interstitial Co (4+, spin 1/2), 0.60 eV for interstitial Ti (3+, spin 1/2), 0.78 eV for the Co vacancy (3+, spin 1), 0.53 eV for the Co vacancy (2+, spin 1/2), 0.62 eV for interstitial Co (2+, spin 1/2), 1.63 eV for Sb on Co (5+, spin 1/2), 0.33 eV for the Co vacancy (+), 1.10 eV for Co on Ti (3+, spin 1), 1.47 eV for Sb on Ti (3+, spin 1), 1.12 eV for Sb on Ti (2+, spin 1/2), 2.30 eV for Sb on Co (4+, spin 1), 1.26 eV for interstitial Ti (2+, spin 1), 0.69 eV for interstitial Co (+, spin 1), 1.38 eV for Co on Ti (2+, spin 3/2), 3.08 eV for interstitial Sb (4+, spin 1/2), 0.91 eV for Sb on Ti (+), 3.66 eV for Co on Sb (4+), 1.84 eV for the Ti vacancy (2+), 4.98 eV for Ti on Sb (5+), 4.06 eV for Ti on Co (4+, spin 1/2), 3.08 eV for Sb on Co (3+, spin 3/2), 4.52 eV for Ti on Sb (4+, spin 1/2), 3.52 eV for interstitial Sb (3+), 3.79 eV for Ti on Co (3+), 4.31 eV for Ti on Sb (3+), 3.21 eV for Co on Sb (2+, spin 1), 3.28 eV for Ti on Co (2+, spin 3/2), 1.74 eV for Co on Ti (+, spin 2), 4.01 eV for Ti on Sb (2+, spin 3/2), 4.13 eV for Sb on Co (2+, spin 1), 2.08 eV for interstitial Ti (+, spin 3/2), 2.26 eV for the Ti vacancy (+, spin 1/2), 3.85 eV for Co on Sb (+, spin 3/2), 3.98 eV for Ti on Co (+, spin 2), 4.13 eV for Ti on Sb (+, spin 1), 5.16 eV for the Sb vacancy (+), 5.35 eV for Sb on Co (+, spin 1/2) and 5.95 eV for interstitial Sb (+). Where a defect costs more at a greater charge, by these energies it never takes that charge with the Fermi level in the gap. Interstitial Ti (4+) has 4 Ti at 2.66 Å, 4 Sb at 2.66 Å and 6 Co at 2.87 Å.", "n-type limit: −0.31 eV, counted from the conduction-band bottom into the gap, and so inside the band. Only with the Fermi level there would the Ti vacancy (4−) cost nothing. This is in the growth that favours n-type doping most, with chemical potentials, counted from the elements at 0 K, of −0.25 eV for Ti, −0.57 eV for Co and −1.16 eV for Sb, in equilibrium with solid TiCo from the Materials Project and solid Ti₂Sb from our own calculations. The limit depends on how stable solid Ti₂Sb really is, for which only a predicted structure was used.", "In that growth, with the Fermi level at the conduction-band bottom, the formation energies, in the order in which the acceptors would pin it, are 1.25 eV for the Ti vacancy (4−), 1.40 eV for the Co vacancy (4−, spin 1/2), 1.11 eV for the Co vacancy (3−), 2.09 eV for Co on Sb (5−, spin 1/2), 1.68 eV for Co on Sb (4−, spin 1), 1.56 eV for Co on Sb (3−, spin 3/2), 1.63 eV for the Ti vacancy (3−, spin 1/2), 1.20 eV for the Co vacancy (2−, spin 1/2), 1.25 eV for Ti on Sb (2−, spin 1/2), 2.89 eV for Ti on Co (4−, spin 1/2), 2.52 eV for Co on Ti (3−, spin 1), 3.36 eV for the Sb vacancy (4−, spin 1/2), 2.56 eV for Ti on Co (3−, spin 1), 2.10 eV for the Ti vacancy (2−, spin 1), 2.11 eV for Co on Sb (2−, spin 1), 1.07 eV for Ti on Sb (−), 3.48 eV for the Sb vacancy (3−, spin 1), 2.44 eV for Co on Ti (2−, spin 3/2), 2.54 eV for Ti on Co (2−, spin 3/2), 1.30 eV for the Co vacancy (−, spin 1), 9.22 eV for Sb on Co (6−), 8.87 eV for Sb on Co (5−, spin 1/2), 3.66 eV for the Sb vacancy (2−, spin 3/2), 8.42 eV for Sb on Co (4−, spin 1), 2.44 eV for interstitial Co (−), 2.55 eV for the Ti vacancy (−, spin 3/2), 8.05 eV for Sb on Co (3−, spin 3/2), 2.73 eV for Co on Sb (−, spin 5/2), 2.83 eV for Co on Ti (−, spin 2), 2.88 eV for Ti on Co (−, spin 2), 3.85 eV for Sb on Ti (−), 7.92 eV for Sb on Co (2−, spin 1), 4.14 eV for the Sb vacancy (−, spin 1), 7.81 eV for Sb on Co (−, spin 1/2) and 8.69 eV for interstitial Sb (−). Where a defect costs more at a greater charge, by these energies it never takes that charge with the Fermi level in the gap. Around the Ti vacancy (4−), its 4 nearest Co (at first 2.53 Å away) move about 0.2 Å outwards, and its 6 nearest Sb (at first 2.93 Å away) move about 0.1 Å inwards.", "The Ti vacancy (4+), the Ti vacancy (3+), the Sb vacancy (3+), the Sb vacancy (2+), Ti on Sb (7+), Ti on Sb (6+), Co on Sb (6+), Co on Sb (3+), Co on Sb (5+) and Sb on Ti (4+) are left out, since each doesn't hold that charge here, and takes electrons from the valence band or from distant atoms. Interstitial Sb (2+), interstitial Ti (2−), interstitial Ti (−), interstitial Co (3−), interstitial Co (2−), interstitial Sb (3−), interstitial Sb (2−), Ti on Sb (3−), Co on Ti (4−), Sb on Ti (3−) and Sb on Ti (2−) are left out, since each doesn't hold that charge here, and gives electrons to the conduction band or to distant atoms. Whether a defect holds a charge was tested only in PBEsol or r²SCAN, so a state that is left out might be held with the Fermi level between r²SCAN's band edge and HSE06's. The p-type limit lies beyond r²SCAN's own band edge, so such a state could pin the Fermi level sooner. A hole or an electron in a wide orbital that is made of a band's own states is taken to move with that band's edge from r²SCAN to HSE06. The formation energies above include that change, which is 0.24 eV for the Ti vacancy (+, spin 1/2), 0.47 eV for the Co vacancy (3+, spin 1), 0.24 eV for the Co vacancy (2+, spin 1/2), −0.02 eV for interstitial Ti (+, spin 3/2), 0.24 eV for interstitial Co (2+, spin 1/2), 0.24 eV for interstitial Co (4+, spin 1/2), −0.03 eV for interstitial Sb (+), 0.24 eV for Ti on Co (+, spin 2), 0.24 eV for Ti on Co (4+, spin 1/2), 0.47 eV for Ti on Sb (+, spin 1), 0.95 eV for Ti on Sb (3+), 1.42 eV for Ti on Sb (5+), 0.71 eV for Ti on Sb (2+, spin 3/2), 1.19 eV for Ti on Sb (4+, spin 1/2), 0.47 eV for Sb on Ti (3+, spin 1), 0.24 eV for Sb on Ti (2+, spin 1/2), −0.03 eV for the Co vacancy (−, spin 1), −0.07 eV for the Co vacancy (3−), −0.05 eV for the Co vacancy (2−, spin 1/2), −0.09 eV for the Co vacancy (4−, spin 1/2), −0.03 eV for interstitial Sb (−), −0.02 eV for Ti on Co (−, spin 2), −0.02 eV for Ti on Co (3−, spin 1), −0.03 eV for Ti on Co (4−, spin 1/2), −0.03 eV for Co on Ti (3−, spin 1), −0.02 eV for Co on Sb (5−, spin 1/2), −0.03 eV for Sb on Ti (−), −0.09 eV for Sb on Co (2−, spin 1), −0.09 eV for Sb on Co (4−, spin 1), −0.10 eV for Sb on Co (6−), −0.07 eV for Sb on Co (−, spin 1/2), −0.09 eV for Sb on Co (3−, spin 3/2) and −0.09 eV for Sb on Co (5−, spin 1/2)."]}, "run_times": {"this_property": ["Our DFT code, r²SCAN single point (3 atoms, 6×6×6 k-mesh): 4 s on 4 vCPUs (Intel Xeon 6975P-C).", "Our DFT code, HSE06 single point with band energies (3 atoms, 7×7×7 k-mesh, bands at 5 k-points): 44 s on 16 vCPUs (AMD EPYC).", "Our DFT code, r²SCAN single point with band energies (3 atoms, 7×7×7 k-mesh, bands at 4 k-points): 5 s on 4 vCPUs (AMD EPYC).", "Our DFT code, r²SCAN DFPT Γ-point phonons, permittivity and Born charges with their ground state (3 atoms, 7×7×7 k-mesh, further k-points of its own for the field's response): 8 s on 4 vCPUs (AMD EPYC).", "pydefect, finite-size charge corrections, 365 runs: 2 to 4 s each on 4 vCPUs, summing to 15 min.", "Its runs, timed or not, include those on the perfect crystal, and any on an element, but not those behind its hull of competing phases."]}}